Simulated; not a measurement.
{"formula": "Mn7F16", "space_group": "R-3", "property": "refractive index and optical absorption", "method": {"name": "r²SCAN+U by independent particles, moved to HSE06's gap, without excitons, local fields, phonons or spin–orbit coupling", "program": "dft", "known_error": "We have no test on magnets, and in our tests on 54 other crystals with direct gaps over 1.2 eV, it missed the refractive index measured below the gap by 3% on average."}, "notes": ["In a magnet one shift for all transitions is crude, and those within an ion's own shell, which colour many such crystals, are missing.", "The onsets share the error of HSE06's gap. In our tests on 44 magnetic insulators of 3d metals, HSE06 missed the measured gap, mostly an edge of absorption, by 0.7 eV on average, and was usually too wide.", "The remaining notes are on the crystal's structure and ground state.", "In our tests on five chlorides and bromides, the gap in r²SCAN with a U was up to 1.5 eV too narrow. We have tested no fluoride, whose gap may be several eV too narrow.", "r²SCAN+U can choose the wrong magnetic order, or give one to a crystal that really has none."], "caution": "Some of these results are doubtful; see the notes after them.", "values": {"refractive_index_at_long_wavelengths": 1.86, "electronic_permittivity": 3.5, "refractive_index_at_589_nm": 2.08, "refractive_index_at_589_nm_by_polarisation": {"across c": 1.61, "along c": 2.62}, "birefringence_at_long_wavelengths": 0.376, "birefringence_at_589_nm": 0.88, "abbe_number": null, "onset_of_direct_absorption_at_1_per_μm_eV": 1.89, "onset_above_band_gap_eV": 0.0, "onset_of_direct_absorption_at_10_per_μm_eV": 1.94, "direct_absorption_at_589_nm_per_μm": 58, "efficiency_of_an_ideal_solar_cell_0.5_μm_thick_by_direct_absorption_percent": 24.2}, "structure": {"cell": {"a": 6.472, "c": 25.952}, "sites": [["Mn", "3a", 0, 0, 0], ["Mn", "18f", 0.0033, 0.3665, 0.887], ["F", "6c", 0, 0, 0.2366], ["F", "6c", 0, 0, 0.4289], ["F", "18f", 0.0173, 0.2798, 0.1379], ["F", "18f", 0.009, 0.2365, 0.9582]], "relaxed_in": "r²SCAN+U (U = 1.7 eV on Mn)", "starting_structure": "a calculated one from the Materials Project"}, "ground_state": {"method": "r²SCAN+U", "program": "dft", "energy_above_hull_meV_per_atom": 30, "magnetic_order": "antiferromagnetic", "kind_of_order_is_decided_in_this_method": false}, "notes_on_the_results": {"notes": ["Every transition is moved up by 0.71 eV, which makes the least direct gap 1.89 eV, as in HSE06. That is also its band gap.", "The transition across r²SCAN+U's least direct gap is weak: its Kane energy 2|p|²/m is 0.13 eV, as a mean over polarisations (0.17 across c and 0.05 along c). No transition at that point up to 3.0 eV higher has a mean Kane energy of 1 eV. But absorption is strong just above that gap, so the transition across the least direct gap doesn't describe the edge.", "The polarisations' onsets lie close together: their spread, from where one reaches 1 per μm to where all do, is 0.02 eV.", "Up to 9 eV, the mean ε₂, smoothed by 0.1 eV, has peaks of 11 at 2.1 eV, 0.27 at 3.4 eV, 0.34 at 5.4 eV and 1.4 at 7.1 eV.", "Light of 589 nm lies above the direct gap, so the index there is the real part of a complex one, which we haven't tested and which can change fast with the wavelength. The mean index doesn't rise from 656 nm to 486, where it is 3.26 and 0.48, so it has no Abbe number.", "The mean indices, the absorption, its onsets and the efficiency are from n and k averaged over the three principal polarisations, whose permittivities are the eigenvalues of the complex tensor. The electronic permittivity is the mean of those eigenvalues in the static limit, and so needn't be the mean index squared. At 589 nm the three polarisations have indices of 1.73, 1.99 and 2.52, and coefficients 4πk/λ of 37, 25 and 112 per μm. The principal polarisations aren't all linear here, so their indices differ from those of linear ones, which give the birefringence. The calculated state has less symmetry than the space group, so the principal polarisations aren't those that the space group singles out, and this spectrum is that of one domain. A figure across c is from ε averaged over that plane. Where the polarisations differ much, a real film or powder can be far from their mean, depending on its grains' size and orientation. Strong transitions at lower photon energies push at least one polarisation's ε₁ near or below zero there. Local fields and those transitions' lifetimes would move and weaken that resonance, so the values at this wavelength are only rough.", "Sunlight (AM1.5G) offers 17.3 mA/cm² above the band gap of 1.89 eV, of which a film 500 nm thick on a mirror, with no reflection at its front, absorbs 16.6. With only the radiative loss of a perfect absorber with that gap, a film's efficiency would be 24.2%.", "At photon energies where a polarisation has a negative ε₁ and an ε₂ under 0.05, it reflects light and hardly absorbs it, so its k counts as zero in the absorption, the onsets and the efficiency.", "The order of its spins splits polarisations that the given structure makes alike, so the spread of the onsets is unsure, and the birefringence may owe something to that order."]}, "run_times": {"this_property": ["HSE06 single point with band energies (46 atoms, 18 k-points, bands at 6 k-points, spin-polarised): 1.8 min on 32 vCPUs (AMD EPYC).", "r²SCAN+U single point with independent-particle optics (46 atoms, 60 k-points, 30-point k-mesh for the optics, 422 bands, k·p interpolation between the k-points, spin-polarised): 3.1 min on 16 vCPUs (AMD EPYC).", "r²SCAN+U single point with independent-particle optics (46 atoms, 60 k-points, 1 k-point for the optics, 129 empty bands, spin-polarised): 2.0 min on 16 vCPUs (AMD EPYC).", "Together these used 2.3 vCPU-hours."]}}